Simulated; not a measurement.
{"formula": "La2NiPdSb2", "space_group": "P-6m2", "property": "orbital make-up of the electronic states", "method": {"name": "r²SCAN, with Löwdin's projections of the states", "program": "our DFT code", "known_error": "In our tests on 61 crystals, our DFT code and VASP agreed within 0.05 eV on a centre and 1 point on a share nine times in ten, but another choice of orbitals often changes a share by 10 to 60% of itself, and typically moves a centre by 0.1 eV, or by 0.3 for an early metal's d and 0.7 for a metal's p."}, "notes": ["Our DFT code projects the states on free atoms' orbitals, made orthogonal by Löwdin's method, and our own script averages over energy, so counts and shares are approximate.", "A shell's centre is the mean energy of the middle 80% of its filled states, over all its element's atoms, and its marks are the means around their 10% and 90% points. Its count includes its share of the bonds, so a formally empty shell has one too.", "Energies are from the Fermi level, and states are counted down to −12 eV, or −17 for La 5d, Sb 5s and Sb 5p. A shell may have gaps between its marks, so its centre is a mean and needn't be a level. Weight in a distant band can pull a mark far out, and the centre too.", "Densities of states are of both spins, and are converged to about 5%, except beside narrow peaks and in dips. Those at the Fermi level are averaged over about 0.1 eV, so beside a steep edge they take in its tail.", "The rest of the states lies in shells that aren't named, such as most elements' outer s, or in no orbital, as between the atoms. Most metals' empty p shells aren't projected on, so their neighbours' counts and shares take in part of that weight.", "The d shell of La is wide enough to take in part of the neighbours' states, so its weight in the filled states and at the Fermi level can be too high.", "The f shell of La is empty in the free atom, so its count is mixed in from other states, and its weight in the filled states and at the Fermi level depends much on the projection.", "These states are calculated without spin–orbit coupling, which would split Sb 5p."], "values": {"filled_shells": {"La 5d": {"electrons_per_atom": 2.0, "centre_eV": -2.76, "lower_mark_eV": null, "upper_mark_eV": -0.9}, "La 4f": {"electrons_per_atom": 0.2, "centre_eV": -1.87, "lower_mark_eV": -4.5, "upper_mark_eV": -0.6}, "Ni 3d": {"electrons_per_atom": 9.0, "centre_eV": -1.57, "lower_mark_eV": -2.7, "upper_mark_eV": -0.9}, "Pd 4d": {"electrons_per_atom": 9.3, "centre_eV": -3.46, "lower_mark_eV": -4.7, "upper_mark_eV": -1.9}, "Sb 5s": {"electrons_per_atom": 1.5, "centre_eV": -9.96, "lower_mark_eV": -10.3, "upper_mark_eV": -7.7}, "Sb 5p": {"electrons_per_atom": 3.7, "centre_eV": -3.13, "lower_mark_eV": -5.0, "upper_mark_eV": -1.0}}, "states_at_the_fermi_level_per_eV_per_atom": 0.26, "mean_states_per_eV_per_atom_in_ranges_from_the_fermi_level": {"−1.5 to 0 eV": 0.78, "−0.3 to 0 eV": 0.11, "0 to 0.3 eV": 0.83, "0 to 1.5 eV": 0.62}, "shares_at_the_fermi_level_percent": {"La 5d": 63, "Sb 5p": 10, "Ni 3d": 5, "La 4f": 4, "Pd 4d": 4, "the rest": 14}, "states_at_the_fermi_level_per_eV_per_atom_of_its_element": {"La 5d": 0.49, "La 4f": 0.032, "Ni 3d": 0.079, "Pd 4d": 0.063, "Sb 5s": 0.001, "Sb 5p": 0.08}}, "structure": {"cell": {"a": 4.53, "c": 8.361}, "sites": [["La", "2g", 0, 0, 0.2476], ["Ni", "1c", "1/3", "2/3", 0], ["Pd", "1f", "2/3", "1/3", 0.5], ["Sb", "1d", "1/3", "2/3", 0.5], ["Sb", "1e", "2/3", "1/3", 0]], "relaxed_in": "r²SCAN", "starting_structure": "a calculated one from the Open Quantum Materials Database"}, "ground_state": {"method": "r²SCAN", "program": "our DFT code", "energy_above_hull_meV_per_atom": 46, "magnetic_order": "none"}, "notes_on_the_results": {"notes": ["Part of La 5d lies far down, among the s bands, which pull its lower mark down to −7.4 eV, so that isn't given as a value.", "Within 1.5 eV of the Fermi level the density of states, per eV and atom and averaged over about 0.1 eV, is highest (1.74) at the lower end of that range. Within 1.5 eV of the Fermi level it is lowest (0.089) at −0.20 eV."]}, "run_times": {"this_property": ["Our DFT code, r²SCAN single point with density of states (6 atoms, 405 k-points, 2,312-point k-mesh for the density of states): 70 s on 4 vCPUs (AMD EPYC)."]}}